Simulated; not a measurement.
{"conductor": "W (bcc)", "boundary": "Σ3 (33-2)/(-1 -1 14)[1-10] asymmetric tilt boundary", "disorientation_deg": 60.0, "series": ["The resistance of grain boundaries in W (bcc): the misorientation of the (111) twin, on other planes through [1-10]", "The resistance of the Σ3 (33-2)/(-1 -1 14)[1-10] asymmetric tilt boundary in cubic conductors"], "method": "Landauer transmission at zero bias between two semi-infinite perfect crystals, from plane-wave PAW DFT in our DFT code, in r²SCAN, PBEsol, LAK (the meta-GGA of Lebeda, Aschebrock and Kümmel) and PBEsol+SOC (with spin–orbit coupling), all on one structure. The junction's potential comes from a slab of 218 atoms, with about 15 Å or more of each crystal, k-points that span 38 Å or more, a Gaussian smearing of 0.1 eV and no search for lower electronic states. Each crystal's potential comes from a bulk run of its own. The plane waves fade out smoothly around 330 eV in r²SCAN, 330 eV in PBEsol, 570 eV in LAK and 330 eV in PBEsol+SOC. The conductance per area, G, is averaged over the electrons' energies at 300 K, with the atoms at rest, and is summed over 397 inequivalent k-points in r²SCAN, which the program refined. With G₁ and G₂ the perfect crystals' ballistic conductances, the specific resistance is 1/G − (1/G₁ + 1/G₂)/2, a formula that takes the arriving electrons' directions to be randomised. 1 fΩ m² is 10⁻¹⁵ Ω m². In r²SCAN, PBEsol, LAK and PBEsol+SOC we left out the program's second self-consistent run, at 300 K and on refined k-points.", "structure_found_by": "The clean boundary is flat, ordered and at 0 K. 1,548 trials on interatomic potentials, ranked by the learned potential PET-MAD, proposed its forms. r²SCAN relaxed the best in a periodic bicrystal, whose boundaries are about 13 Å apart, and this is the lowest that ended soundly, or the simplest that ties with it. It was then set between two perfect crystals at r²SCAN's lattice, which were held at the offset of that bicrystal's grains, and r²SCAN relaxed the 19 Å between them again, in a slab with about 7 Å or more of each.", "tests": "On 15 ordered grain boundaries in 11 conductors, 25 Å of each crystal in the slab changed the resistance by at most 0.5%. Relaxing a region about 10 Å thicker around each of those boundaries changed its resistance by at most 2%. As a second code, SIESTA with TBtrans repeated 200 of our smaller ordered boundaries in PBEsol, on the same structures and by the same formula. Of those, 95 had a guest, and 183 were drawn at random. It gave no result on 2 more. Our DFT code's whole resistance differed from SIESTA's by a median 1.3%, and by at most 20%.", "lab_check": "This method missed its lab check. As a share of what measured polycrystals show for each boundary crossed, which is itself uncertain by up to twofold, the median resistance of clean coincidence boundaries was about 90% in Al, 20% in Cu and 20% in Ni. Against less certain measurements it was about 50% in Au and 80% in Mo. Aluminium's coherent twin resisted 9 times as much as in its one measurement, in each of two programs. Earlier studies by this method missed too, as real boundaries in bulk metals resisted more than the calculated ones.", "doubts": ["Some of these results are doubtful; see the notes after them."], "results": {"r²SCAN": {"specific_resistance_fOhm_m2": 1.44, "conductance_per_fOhm_m2": 0.3849, "perfect_crystal's_ballistic_conductance_per_fOhm_m2": {"lower grain": 0.841, "upper grain": 0.882}, "percent_of_channels_reflected": {"lower grain": 54.2, "upper grain": 56.3}, "percent_that_must_reflect_for_want_of_a_channel_at_the_same_wavevector_of_this_cell": {"lower grain": 7.0, "upper grain": 11.0}, "program's_estimate_of_the_k_sum's_error_in_the_conductance_percent": 0.7}, "PBEsol": {"specific_resistance_fOhm_m2": 1.31, "conductance_per_fOhm_m2": 0.4227, "perfect_crystal's_ballistic_conductance_per_fOhm_m2": {"lower grain": 0.927, "upper grain": 0.961}, "percent_of_channels_reflected": {"lower grain": 54.4, "upper grain": 56.0}, "percent_that_must_reflect_for_want_of_a_channel_at_the_same_wavevector_of_this_cell": {"lower grain": 7.0, "upper grain": 10.0}, "program's_estimate_of_the_k_sum's_error_in_the_conductance_percent": 0.7}, "LAK": {"specific_resistance_fOhm_m2": 1.75, "conductance_per_fOhm_m2": 0.3254, "perfect_crystal's_ballistic_conductance_per_fOhm_m2": {"lower grain": 0.733, "upper grain": 0.779}, "percent_of_channels_reflected": {"lower grain": 55.6, "upper grain": 58.2}, "percent_that_must_reflect_for_want_of_a_channel_at_the_same_wavevector_of_this_cell": {"lower grain": 6.0, "upper grain": 12.0}, "program's_estimate_of_the_k_sum's_error_in_the_conductance_percent": 0.7}, "PBEsol+SOC": {"specific_resistance_fOhm_m2": 1.53, "conductance_per_fOhm_m2": 0.3594, "perfect_crystal's_ballistic_conductance_per_fOhm_m2": {"lower grain": 0.788, "upper grain": 0.814}, "percent_of_channels_reflected": {"lower grain": 54.4, "upper grain": 55.9}, "percent_that_must_reflect_for_want_of_a_channel_at_the_same_wavevector_of_this_cell": {"lower grain": 10.0, "upper grain": 13.0}, "program's_estimate_of_the_k_sum's_error_in_the_conductance_percent": 0.8}}, "range_across_methods_as_percent_of_their_mean": 29.4, "resistivity_that_one_such_boundary_across_a_line_every_10_nm_would_add_uOhm_cm": {"r²SCAN": 14.4, "PBEsol": 13.1, "LAK": 17.5, "PBEsol+SOC": 15.3}, "copper_calculated_likewise": {"boundary": "Σ5 (210)[001] symmetric tilt boundary", "specific_resistance_fOhm_m2": {"r²SCAN": 0.142, "PBEsol": 0.14, "LAK": 0.146}, "this_boundary's_over_that": {"r²SCAN": 10, "PBEsol": 9.4, "LAK": 12}}, "the_boundary": {"about": "In r²SCAN, for the clean boundary in the periodic bicrystal. A bond joins atoms within 3.83 Å. An atom is disturbed if its neighbours lie, as a root mean square, over a tenth of the shortest bond from their places in either grain.", "lattice_constants_A": [3.169, 3.169, 3.169], "energy_J_m2": 1.68, "excess_volume_A3_per_A2": 0.17, "repeat's_area_A2": 70.7, "the_boundary's_plane_is": "no mirror or glide plane", "disturbed_atoms_per_nm2": 28.3, "net_bonds_missing_per_nm2": 11.3, "shortest_distances_A": {"bicrystal": {"W–W": 2.54}, "bulk": {"W–W": 2.74}}}, "its_electrons": {"method": "r²SCAN", "percent_reflected_at_0.15_eV_below_the_Fermi_level_at_it_and_0.15_eV_above": [55, 55, 56], "least_and_most_Bader_charge_e": {"between_the_crystals": {"W": [-0.14, 0.12]}, "in_the_lower_crystal": {"W": 0.02}}}, "structure": {"repeat_in_the_plane_A": [[4.4816, 0.0, 0.0], [0.0, 15.7655, 0.0]], "lower_crystal": {"fills_the_heights_below_A": 2.913, "vectors_A": [[-4.4816, 0.0, 0.0], [0.0, -5.2552, 0.0], [2.2408, 1.4332, 0.6756]], "atoms_A": [["W", 2.241, 13.138, 5.953]]}, "atoms_between_A": [["W", 2.241, 7.41, 3.251], ["W", 2.241, 2.153, 3.252], ["W", 2.241, 12.666, 3.255], ["W", 0.0, 8.838, 3.929], ["W", 0.0, 3.583, 3.93], ["W", 0.0, 14.092, 3.928], ["W", 2.241, 10.273, 4.604], ["W", 2.241, 5.016, 4.599], ["W", 2.241, 15.528, 4.601], ["W", 0.0, 11.704, 5.281], ["W", 0.0, 6.45, 5.275], ["W", 0.0, 1.192, 5.28], ["W", 2.241, 13.135, 5.954], ["W", 2.241, 7.881, 5.955], ["W", 2.241, 2.625, 5.955], ["W", 0.0, 4.057, 6.626], ["W", 0.0, 9.317, 6.628], ["W", 0.0, 14.572, 6.634], ["W", 2.241, 0.242, 7.306], ["W", 2.241, 10.748, 7.304], ["W", 2.241, 5.491, 7.309], ["W", 0.0, 6.926, 7.98], ["W", 0.0, 12.183, 7.984], ["W", 0.0, 1.671, 7.983], ["W", 2.241, 13.616, 8.648], ["W", 2.241, 8.354, 8.653], ["W", 2.241, 3.107, 8.66], ["W", 0.0, 4.538, 9.319], ["W", 0.0, 9.796, 9.331], ["W", 0.0, 15.043, 9.342], ["W", 2.241, 11.225, 9.979], ["W", 2.241, 0.726, 9.999], ["W", 2.241, 5.965, 10.009], ["W", 0.0, 7.411, 10.667], ["W", 0.0, 2.132, 10.671], ["W", 0.0, 12.655, 10.712], ["W", 2.241, 14.156, 11.331], ["W", 2.241, 8.816, 11.357], ["W", 2.241, 3.569, 11.395], ["W", 0.0, 5.091, 11.98], ["W", 0.0, 15.522, 12.039], ["W", 0.0, 10.221, 12.051], ["W", 2.241, 11.923, 12.586], ["W", 2.241, 6.443, 12.704], ["W", 2.241, 1.118, 12.759], ["W", 0.0, 2.892, 13.266], ["W", 0.0, 7.76, 13.468], ["W", 2.241, 9.743, 13.909], ["W", 0.0, 12.1, 14.062], ["W", 2.241, 14.379, 14.165], ["W", 0.0, 0.722, 14.572], ["W", 2.241, 3.04, 14.737], ["W", 0.0, 5.308, 14.838], ["W", 2.241, 7.473, 15.224], ["W", 0.0, 9.733, 15.4], ["W", 2.241, 11.955, 15.592], ["W", 0.0, 14.152, 15.784], ["W", 2.241, 0.633, 16.035], ["W", 0.0, 2.88, 16.268], ["W", 2.241, 5.096, 16.438], ["W", 0.0, 7.313, 16.714], ["W", 2.241, 9.558, 16.978], ["W", 0.0, 11.789, 17.179], ["W", 2.241, 14.011, 17.395], ["W", 0.0, 0.474, 17.628], ["W", 2.241, 2.71, 17.846], ["W", 0.0, 4.939, 18.061], ["W", 2.241, 7.157, 18.304], ["W", 0.0, 9.391, 18.53], ["W", 2.241, 11.629, 18.748], ["W", 0.0, 13.855, 18.957], ["W", 2.241, 0.318, 19.187], ["W", 0.0, 2.548, 19.419], ["W", 2.241, 4.776, 19.624], ["W", 0.0, 7.002, 19.867], ["W", 2.241, 9.234, 20.102], ["W", 0.0, 11.466, 20.318], ["W", 2.241, 13.697, 20.545], ["W", 0.0, 0.165, 20.769], ["W", 2.241, 2.393, 20.991], ["W", 0.0, 4.619, 21.22], ["W", 2.241, 6.85, 21.448], ["W", 0.0, 9.078, 21.673], ["W", 2.241, 11.307, 21.898], ["W", 0.0, 13.537, 22.121]], "upper_crystal": {"fills_the_heights_above_A": 22.23, "vectors_A": [[4.4816, 0.0, 0.0], [0.0, 15.7655, 0.0], [-2.2408, 2.2295, 0.2252]], "atoms_A": [["W", 2.241, 16.083, 19.19]]}}, "notes_on_the_results": {"doubts": ["In the transmission's longer slab r²SCAN leaves a force of 0.14 eV/Å on a relaxed atom."]}, "run_times": ["r²SCAN relaxation between two leads, in our DFT code (146 atoms): 194 s on 32 vCPUs (AMD EPYC).", "r²SCAN transmission in our DFT code (218 atoms): 8,553 s on 32 vCPUs (AMD EPYC 9755).", "PBEsol transmission in our DFT code (218 atoms): 4,875 s on 32 vCPUs (AMD EPYC).", "LAK transmission in our DFT code (218 atoms): 15,122 s on 32 vCPUs (AMD EPYC).", "PBEsol+SOC transmission in our DFT code (218 atoms): 2,094 s on one H100."]}